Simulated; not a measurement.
{"material": "amorphous Hf₂Nd₂O₇ on 4H-SiC", "family": "amorphous insulators on GaN and silicon carbide", "design": {"channel": "4H-SiC", "host": "Nd", "guest": "Hf", "share": 0.5, "nitrogen": 0}, "what": "one periodic stack of amorphous Hf₂Nd₂O₇ and 4H-SiC(0001), with two interfaces", "formula": "Hf16Nd16C120H24O68Si120", "method": "Quenched from the melt with the learned potential PET-MAD, and partly relaxed in r²SCAN (our DFT code) with the channel's inner planes held. The barriers use this stack's line-up, HSE06 edges for the channel, and dielectric-dependent PBE0 edges for the vibrating glass. The channel is two mirrored halves, whose backs are capped with hydrogen and face each other across a gap.", "check_against_measurements": {"summary": "Barriers for holes were compared with 18 photoemission values from three groups, mostly of simple oxides on GaN. A change of insulator within one group's values was 0.63 eV off, against 1.03 eV for predicting no change, but among the metal oxides alone it was hardly better than predicting no change. Barriers for electrons failed the same check (1.6 eV off, no better than no change), and oxynitrides, the interface's own dipole and the other properties are unchecked.", "properties": {"barrier for holes": {"bar": "missed, with an error in a change of 0.63 eV, where 0.5 was allowed and predicting no change gives 1.03", "least_change_taken_as_resolved": "0.65 eV"}}, "failed": {"barrier for electrons": "an error in a change of 1.63 eV, against a bar of 0.50 and 1.60 for predicting no change"}}, "known_limit": "Against 12 measured cases on GaN and SiC, ten of this method's conduction edges were within about 0.8 eV, as often high as low. MgO's was about 3 eV too low, and that of an oxide of Al and Ti 1.5 eV too high. So a change in the barrier for electrons between insulators was no better than predicting none. Where our DFT code holds a lanthanide's 4f shell in the core, it uses pslibrary's PAW files with an added f projector. That projector was set by agreement with VASP, so a repeat in VASP isn't wholly independent.", "caveats": ["The learned potential treated Nd as La. DFT has Nd with its 4f shell in the core, so the edges leave out any 4f levels.", "By our own rule, a cell is partly crystallised if its cations' strongest Bragg peak is over half a perfect crystal's. Glassy ones have 0.15 to 0.4 of it, and some lie between.", "The hybrid's gaps of these glasses can miss those of real films by about 2 eV either way. Silica's is 9.9 eV against a measured 8.9 (Afanas'ev and Stesmans, 2000), and MgO's barriers on GaN are 2.3 eV for holes and 0.1 for electrons, against a measured 1.2 and 2.8 (Supardan and colleagues, 2019)."], "against_photoemission": "This very pair wasn't compared. In the check's Al₂Hf₂O₇ on 4H-SiC, the insulator's conduction edge over the channel's valence edge is 0.24 eV below one group's measured value, and the barrier for holes is 1.01 eV above one group's measured value. In the check's HfO₂ on 4H-SiC, the insulator's conduction edge over the channel's valence edge is 0.23 eV above one group's measured value, and the barrier for holes is 0.57 eV above one group's measured value. This design may miss by another amount.", "quench_ps": 13.8, "partly_crystallised": false, "strongest_bragg_peak_of_the_cations": 0.437, "barriers_ev": {"electrons": 0.166, "holes": 2.346}, "r2scan_gap_at_one_k_point_ev": 1.901, "largest_force_left_ev_angstrom": 0.089, "structure_from_learned_potential": {"lattice_angstrom": [[9.228, 5.328, 0.0], [-9.228, 5.328, 0.0], [0.0, 0.0, 45.128]], "sites_fractional": [["Si", 0.9963, 0.4992, 0.606], ["Si", 0.1712, 0.8352, 0.6088], ["Si", 0.9983, 0.0005, 0.6071], ["Si", 0.1679, 0.3355, 0.6072], ["Si", 0.3308, 0.6651, 0.6071], ["Si", 0.3332, 0.1703, 0.6086], ["Si", 0.5059, 0.5039, 0.6067], ["Si", 0.6651, 0.8331, 0.6058], ["Si", 0.501, 0.9997, 0.6071], ["Si", 0.6676, 0.3329, 0.6088], ["Si", 0.8363, 0.6687, 0.6057], ["Si", 0.8344, 0.1682, 0.607], ["C", 0.1655, 0.6672, 0.5935], ["C", 0.3345, 0.0035, 0.5943], ["C", 0.1664, 0.168, 0.594], ["C", 0.3358, 0.5009, 0.5937], ["C", 0.4971, 0.8313, 0.5929], ["C", 0.5013, 0.334, 0.5942], ["C", 0.6687, 0.6684, 0.5924], ["C", 0.8332, 0.0012, 0.5928], ["C", 0.6675, 0.1675, 0.5937], ["C", 0.8309, 0.4987, 0.5928], ["C", 0.0048, 0.8364, 0.5939], ["C", 0.0014, 0.3341, 0.5932], ["Si", 0.1665, 0.6672, 0.5516], ["Si", 0.3332, 0.0007, 0.552], ["Si", 0.1666, 0.1669, 0.5517], ["Si", 0.3338, 0.5002, 0.5515], ["Si", 0.4991, 0.8328, 0.5513], ["Si", 0.5003, 0.3331, 0.5519], ["Si", 0.6667, 0.6667, 0.551], ["Si", 0.8334, 0.0004, 0.5513], ["Si", 0.6667, 0.1669, 0.5517], ["Si", 0.8324, 0.4993, 0.5513], ["Si", 0.0014, 0.8341, 0.5517], ["Si", 0.0002, 0.3332, 0.5513], ["C", 0.1667, 0.5, 0.5376], ["C", 0.3333, 0.8333, 0.5376], ["C", 0.1667, 1.0, 0.5376], ["C", 0.3333, 0.3333, 0.5376], ["C", 0.5, 0.6667, 0.5376], ["C", 0.5, 0.1667, 0.5376], ["C", 0.6667, 0.5, 0.5376], ["C", 0.8333, 0.8333, 0.5376], ["C", 0.6667, 1.0, 0.5376], ["C", 0.8333, 0.3333, 0.5376], ["C", 0.0, 0.6667, 0.5376], ["C", 0.0, 0.1667, 0.5376], ["Si", 0.1667, 0.5, 0.4957], ["Si", 0.3333, 0.8333, 0.4957], ["Si", 0.1667, 1.0, 0.4957], ["Si", 0.3333, 0.3333, 0.4957], ["Si", 0.5, 0.6667, 0.4957], ["Si", 0.5, 0.1667, 0.4957], ["Si", 0.6667, 0.5, 0.4957], ["Si", 0.8333, 0.8333, 0.4957], ["Si", 0.6667, 1.0, 0.4957], ["Si", 0.8333, 0.3333, 0.4957], ["Si", 0.0, 0.6667, 0.4957], ["Si", 0.0, 0.1667, 0.4957], ["C", 0.1667, 0.6667, 0.4817], ["C", 0.3333, 0.0, 0.4817], ["C", 0.1667, 0.1667, 0.4817], ["C", 0.3333, 0.5, 0.4817], ["C", 0.5, 0.8333, 0.4817], ["C", 0.5, 0.3333, 0.4817], ["C", 0.6667, 0.6667, 0.4817], ["C", 0.8333, 0.0, 0.4817], ["C", 0.6667, 0.1667, 0.4817], ["C", 0.8333, 0.5, 0.4817], ["C", 0.0, 0.8333, 0.4817], ["C", 0.0, 0.3333, 0.4817], ["Si", 0.1667, 0.6667, 0.4399], ["Si", 0.3333, 0.0, 0.4399], ["Si", 0.1667, 0.1667, 0.4399], ["Si", 0.3333, 0.5, 0.4399], ["Si", 0.5, 0.8333, 0.4399], ["Si", 0.5, 0.3333, 0.4399], ["Si", 0.6667, 0.6667, 0.4399], ["Si", 0.8333, 0.0, 0.4399], ["Si", 0.6667, 0.1667, 0.4399], ["Si", 0.8333, 0.5, 0.4399], ["Si", 0.0, 0.8333, 0.4399], ["Si", 0.0, 0.3333, 0.4399], ["C", 1.0, 0.5, 0.426], ["C", 0.1667, 0.8333, 0.426], ["C", 0.0, 0.0, 0.426], ["C", 0.1667, 0.3333, 0.426], ["C", 0.3333, 0.6667, 0.426], ["C", 0.3333, 0.1667, 0.426], ["C", 0.5, 0.5, 0.426], ["C", 0.6667, 0.8333, 0.426], ["C", 0.5, 1.0, 0.426], ["C", 0.6667, 0.3333, 0.426], ["C", 0.8333, 0.6667, 0.426], ["C", 0.8333, 0.1667, 0.426], ["Si", 1.0, 0.5, 0.3841], ["Si", 0.1667, 0.8333, 0.3841], ["Si", 0.0, 0.0, 0.3841], ["Si", 0.1667, 0.3333, 0.3841], ["Si", 0.3333, 0.6667, 0.3841], ["Si", 0.3333, 0.1667, 0.3841], ["Si", 0.5, 0.5, 0.3841], ["Si", 0.6667, 0.8333, 0.3841], ["Si", 0.5, 1.0, 0.3841], ["Si", 0.6667, 0.3333, 0.3841], ["Si", 0.8333, 0.6667, 0.3841], ["Si", 0.8333, 0.1667, 0.3841], ["C", 0.1667, 0.6667, 0.3701], ["C", 0.3333, 0.0, 0.3701], ["C", 0.1667, 0.1667, 0.3701], ["C", 0.3333, 0.5, 0.3701], ["C", 0.5, 0.8333, 0.3701], ["C", 0.5, 0.3333, 0.3701], ["C", 0.6667, 0.6667, 0.3701], ["C", 0.8333, 0.0, 0.3701], ["C", 0.6667, 0.1667, 0.3701], ["C", 0.8333, 0.5, 0.3701], ["C", 0.0, 0.8333, 0.3701], ["C", 0.0, 0.3333, 0.3701], ["H", 0.1667, 0.6667, 0.3464], ["H", 0.3333, 0.0, 0.3464], ["H", 0.1667, 0.1667, 0.3464], ["H", 0.3333, 0.5, 0.3464], ["H", 0.5, 0.8333, 0.3464], ["H", 0.5, 0.3333, 0.3464], ["H", 0.6667, 0.6667, 0.3464], ["H", 0.8333, 0.0, 0.3464], ["H", 0.6667, 0.1667, 0.3464], ["H", 0.8333, 0.5, 0.3464], ["H", 0.0, 0.8333, 0.3464], ["H", 0.0, 0.3333, 0.3464], ["Si", 0.997, 0.5072, 0.9999], ["Si", 0.1714, 0.8363, 0.9991], ["Si", 0.9981, 0.9988, 0.9985], ["Si", 0.1671, 0.3338, 0.0001], ["Si", 0.3323, 0.6668, 0.999], ["Si", 0.3381, 0.1682, 0.9998], ["Si", 0.4944, 0.4948, 0.0007], ["Si", 0.6661, 0.835, 0.0007], ["Si", 0.5036, 0.0031, 0.9991], ["Si", 0.6666, 0.3356, 0.9997], ["Si", 0.8257, 0.6657, 0.9992], ["Si", 0.8378, 0.1747, 0.0002], ["C", 0.1677, 0.6693, 0.0136], ["C", 0.3364, 0.0016, 0.0135], ["C", 0.1671, 0.1655, 0.0127], ["C", 0.3312, 0.501, 0.0139], ["C", 0.4986, 0.8345, 0.0132], ["C", 0.5001, 0.3327, 0.0146], ["C", 0.6621, 0.6662, 0.0141], ["C", 0.8347, 0.0031, 0.0134], ["C", 0.6678, 0.1687, 0.0136], ["C", 0.8302, 0.5022, 0.0139], ["C", 0.9995, 0.8325, 0.0122], ["C", 0.0029, 0.3403, 0.0137], ["Si", 0.167, 0.6671, 0.0556], ["Si", 0.334, 0.0003, 0.0556], ["Si", 0.1667, 0.1662, 0.0553], ["Si", 0.3327, 0.5004, 0.0558], ["Si", 0.4994, 0.8335, 0.0555], ["Si", 0.5, 0.333, 0.056], ["Si", 0.6659, 0.6664, 0.0558], ["Si", 0.8339, 0.0006, 0.0555], ["Si", 0.6666, 0.1668, 0.0556], ["Si", 0.8326, 0.5004, 0.0557], ["Si", 1.0, 0.8331, 0.055], ["Si", 0.0007, 0.3349, 0.0557], ["C", 0.1667, 0.5, 0.0696], ["C", 0.3333, 0.8333, 0.0696], ["C", 0.1667, 1.0, 0.0696], ["C", 0.3333, 0.3333, 0.0696], ["C", 0.5, 0.6667, 0.0696], ["C", 0.5, 0.1667, 0.0696], ["C", 0.6667, 0.5, 0.0696], ["C", 0.8333, 0.8333, 0.0696], ["C", 0.6667, 1.0, 0.0696], ["C", 0.8333, 0.3333, 0.0696], ["C", 0.0, 0.6667, 0.0696], ["C", 0.0, 0.1667, 0.0696], ["Si", 0.1667, 0.5, 0.1116], ["Si", 0.3333, 0.8333, 0.1116], ["Si", 0.1667, 1.0, 0.1116], ["Si", 0.3333, 0.3333, 0.1116], ["Si", 0.5, 0.6667, 0.1116], ["Si", 0.5, 0.1667, 0.1116], ["Si", 0.6667, 0.5, 0.1116], ["Si", 0.8333, 0.8333, 0.1116], ["Si", 0.6667, 1.0, 0.1116], ["Si", 0.8333, 0.3333, 0.1116], ["Si", 0.0, 0.6667, 0.1116], ["Si", 0.0, 0.1667, 0.1116], ["C", 0.1667, 0.6667, 0.1256], ["C", 0.3333, 0.0, 0.1256], ["C", 0.1667, 0.1667, 0.1256], ["C", 0.3333, 0.5, 0.1256], ["C", 0.5, 0.8333, 0.1256], ["C", 0.5, 0.3333, 0.1256], ["C", 0.6667, 0.6667, 0.1256], ["C", 0.8333, 0.0, 0.1256], ["C", 0.6667, 0.1667, 0.1256], ["C", 0.8333, 0.5, 0.1256], ["C", 0.0, 0.8333, 0.1256], ["C", 0.0, 0.3333, 0.1256], ["Si", 0.1667, 0.6667, 0.1674], ["Si", 0.3333, 0.0, 0.1674], ["Si", 0.1667, 0.1667, 0.1674], ["Si", 0.3333, 0.5, 0.1674], ["Si", 0.5, 0.8333, 0.1674], ["Si", 0.5, 0.3333, 0.1674], ["Si", 0.6667, 0.6667, 0.1674], ["Si", 0.8333, 0.0, 0.1674], ["Si", 0.6667, 0.1667, 0.1674], ["Si", 0.8333, 0.5, 0.1674], ["Si", 0.0, 0.8333, 0.1674], ["Si", 0.0, 0.3333, 0.1674], ["C", 1.0, 0.5, 0.1812], ["C", 0.1667, 0.8333, 0.1812], ["C", 0.0, 0.0, 0.1812], ["C", 0.1667, 0.3333, 0.1812], ["C", 0.3333, 0.6667, 0.1812], ["C", 0.3333, 0.1667, 0.1812], ["C", 0.5, 0.5, 0.1812], ["C", 0.6667, 0.8333, 0.1812], ["C", 0.5, 1.0, 0.1812], ["C", 0.6667, 0.3333, 0.1812], ["C", 0.8333, 0.6667, 0.1812], ["C", 0.8333, 0.1667, 0.1812], ["Si", 1.0, 0.5, 0.2232], ["Si", 0.1667, 0.8333, 0.2232], ["Si", 0.0, 0.0, 0.2232], ["Si", 0.1667, 0.3333, 0.2232], ["Si", 0.3333, 0.6667, 0.2232], ["Si", 0.3333, 0.1667, 0.2232], ["Si", 0.5, 0.5, 0.2232], ["Si", 0.6667, 0.8333, 0.2232], ["Si", 0.5, 1.0, 0.2232], ["Si", 0.6667, 0.3333, 0.2232], ["Si", 0.8333, 0.6667, 0.2232], ["Si", 0.8333, 0.1667, 0.2232], ["C", 0.1667, 0.6667, 0.2371], ["C", 0.3333, 0.0, 0.2371], ["C", 0.1667, 0.1667, 0.2371], ["C", 0.3333, 0.5, 0.2371], ["C", 0.5, 0.8333, 0.2371], ["C", 0.5, 0.3333, 0.2371], ["C", 0.6667, 0.6667, 0.2371], ["C", 0.8333, 0.0, 0.2371], ["C", 0.6667, 0.1667, 0.2371], ["C", 0.8333, 0.5, 0.2371], ["C", 0.0, 0.8333, 0.2371], ["C", 0.0, 0.3333, 0.2371], ["H", 0.1667, 0.6667, 0.2609], ["H", 0.3333, 0.0, 0.2609], ["H", 0.1667, 0.1667, 0.2609], ["H", 0.3333, 0.5, 0.2609], ["H", 0.5, 0.8333, 0.2609], ["H", 0.5, 0.3333, 0.2609], ["H", 0.6667, 0.6667, 0.2609], ["H", 0.8333, 0.0, 0.2609], ["H", 0.6667, 0.1667, 0.2609], ["H", 0.8333, 0.5, 0.2609], ["H", 0.0, 0.8333, 0.2609], ["H", 0.0, 0.3333, 0.2609], ["O", 0.4375, 0.3317, 0.8372], ["O", 0.0291, 0.8431, 0.7241], ["Hf", 0.5623, 0.9964, 0.727], ["O", 0.4848, 0.3025, 0.9009], ["Nd", 0.5831, 0.6366, 0.932], ["O", 0.9923, 0.0344, 0.7633], ["O", 0.8064, 0.6641, 0.9631], ["O", 0.5618, 0.4415, 0.7842], ["O", 0.4533, 0.053, 0.8297], ["O", 0.3801, 0.9817, 0.7025], ["O", 0.127, 0.301, 0.7911], ["O", 0.1279, 0.04, 0.8346], ["O", 0.6661, 0.634, 0.8353], ["O", 0.5383, 0.093, 0.7682], ["Hf", 0.8123, 0.9857, 0.6684], ["O", 0.2691, 0.4617, 0.6982], ["O", 0.8423, 0.2472, 0.8147], ["O", 0.2959, 0.1858, 0.7779], ["Hf", 0.7055, 0.5895, 0.675], ["O", 0.9668, 0.3517, 0.6976], ["Hf", 0.3677, 0.839, 0.6722], ["O", 0.3242, 0.1854, 0.6452], ["O", 0.172, 0.6824, 0.9105], ["Nd", 0.9713, 0.6117, 0.7338], ["O", 0.9889, 0.0022, 0.6436], ["O", 0.1881, 0.8409, 0.9626], ["Hf", 0.7659, 0.2822, 0.6804], ["O", 0.7712, 0.6819, 0.751], ["O", 0.3602, 0.4813, 0.7558], ["O", 0.9874, 0.2397, 0.9016], ["Nd", 0.7577, 0.025, 0.9309], ["Hf", 0.7545, 0.6292, 0.7934], ["O", 0.316, 0.5434, 0.8207], ["O", 0.1673, 0.3275, 0.9635], ["O", 0.837, 0.1678, 0.6437], ["O", 0.5266, 0.4443, 0.6979], ["Hf", 0.3514, 0.8318, 0.9318], ["O", 0.0658, 0.9561, 0.8979], ["O", 0.9949, 0.9949, 0.9616], ["O", 0.7643, 0.9708, 0.8553], ["Hf", 0.3283, 0.6272, 0.7323], ["Nd", 0.8992, 0.8575, 0.8591], ["O", 0.5172, 0.5067, 0.6437], ["Nd", 0.1452, 0.9794, 0.6827], ["Nd", 0.8119, 0.2153, 0.8681], ["O", 0.1874, 0.6634, 0.6982], ["Hf", 0.857, 0.8811, 0.7327], ["O", 0.1906, 0.8406, 0.6454], ["O", 0.5095, 0.8235, 0.9085], ["O", 0.33, 0.6679, 0.962], ["O", 0.8964, 0.842, 0.805], ["Nd", 0.0732, 0.4694, 0.8033], ["O", 0.4739, 0.5535, 0.8844], ["Hf", 0.1218, 0.9973, 0.7923], ["O", 0.3582, 0.0091, 0.9121], ["O", 0.9873, 0.4863, 0.642], ["O", 0.6661, 0.8347, 0.6417], ["Nd", 0.1725, 0.1511, 0.9313], ["O", 0.5448, 0.8608, 0.8091], ["O", 0.4963, 0.986, 0.6428], ["O", 0.5083, 0.0066, 0.9616], ["O", 0.7689, 0.6437, 0.894], ["O", 0.1809, 0.3528, 0.6444], ["O", 0.397, 0.8132, 0.7545], ["O", 0.6696, 0.1658, 0.909], ["O", 0.7024, 0.063, 0.691], ["Hf", 0.3501, 0.3564, 0.6722], ["O", 0.7173, 0.9572, 0.7473], ["O", 0.4773, 0.7901, 0.7026], ["O", 0.6723, 0.3299, 0.6452], ["O", 0.9645, 0.0527, 0.7024], ["O", 0.6419, 0.2265, 0.7171], ["Nd", 0.4959, 0.7324, 0.8547], ["O", 0.719, 0.3776, 0.855], ["Nd", 0.6286, 0.2818, 0.8092], ["Nd", 0.0964, 0.4497, 0.9322], ["O", 0.2693, 0.2099, 0.7062], ["O", 0.8503, 0.1927, 0.9643], ["O", 0.3508, 0.1671, 0.963], ["O", 0.8664, 0.5295, 0.7895], ["Nd", 0.7904, 0.0163, 0.7981], ["O", 0.7638, 0.7851, 0.6922], ["O", 0.6591, 0.3306, 0.9636], ["O", 0.9901, 0.5247, 0.9638], ["O", 0.3128, 0.6565, 0.6439], ["Nd", 0.9875, 0.7373, 0.9297], ["O", 0.1255, 0.5235, 0.753], ["O", 0.4757, 0.4741, 0.9652], ["O", 0.6649, 0.8377, 0.9644], ["Hf", 0.1278, 0.4906, 0.6711], ["Nd", 0.48, 0.2876, 0.7376], ["Hf", 0.6001, 0.4728, 0.869], ["O", 0.8131, 0.5028, 0.6945], ["Hf", 0.4088, 0.9206, 0.7927], ["O", 0.194, 0.8567, 0.7913], ["Nd", 0.3263, 0.1001, 0.8653], ["Hf", 0.3487, 0.3939, 0.7992], ["O", 0.8377, 0.6687, 0.6413], ["Nd", 0.107, 0.2626, 0.7362], ["Hf", 0.527, 0.1938, 0.9333]]}, "structure_after_r2scan": {"lattice_angstrom": [[9.228, 5.328, 0.0], [-9.228, 5.328, 0.0], [0.0, 0.0, 45.128]], "sites_fractional": [["Si", 0.9964, 0.4987, 0.6066], ["Si", 0.1706, 0.8353, 0.6094], ["Si", 0.9986, 0.9995, 0.6077], ["Si", 0.1683, 0.3353, 0.6076], ["Si", 0.3306, 0.665, 0.6076], ["Si", 0.3331, 0.1698, 0.6091], ["Si", 0.5058, 0.5034, 0.6073], ["Si", 0.6653, 0.8325, 0.6064], ["Si", 0.5009, 0.9992, 0.6077], ["Si", 0.6681, 0.3324, 0.6093], ["Si", 0.8359, 0.6676, 0.6063], ["Si", 0.8344, 0.1675, 0.6075], ["C", 0.1653, 0.6671, 0.594], ["C", 0.3346, 0.0032, 0.5948], ["C", 0.1663, 0.1675, 0.5944], ["C", 0.336, 0.5009, 0.5942], ["C", 0.4974, 0.8312, 0.5934], ["C", 0.5014, 0.3336, 0.5948], ["C", 0.6686, 0.6678, 0.5929], ["C", 0.8335, 0.0007, 0.5933], ["C", 0.6675, 0.1669, 0.5942], ["C", 0.8314, 0.4985, 0.5932], ["C", 0.0041, 0.8355, 0.5943], ["C", 0.0015, 0.3337, 0.5936], ["Si", 0.1663, 0.6672, 0.5518], ["Si", 0.3333, 0.0007, 0.5522], ["Si", 0.1665, 0.1667, 0.552], ["Si", 0.334, 0.5003, 0.5517], ["Si", 0.4991, 0.8326, 0.5516], ["Si", 0.5004, 0.333, 0.5522], ["Si", 0.6667, 0.6665, 0.5513], ["Si", 0.8334, 0.0003, 0.5515], ["Si", 0.6667, 0.1668, 0.552], ["Si", 0.8325, 0.4991, 0.5515], ["Si", 0.0013, 0.8339, 0.5519], ["Si", 0.0003, 0.333, 0.5516], ["C", 0.1667, 0.5, 0.5376], ["C", 0.3333, 0.8333, 0.5376], ["C", 0.1667, 1.0, 0.5376], ["C", 0.3333, 0.3333, 0.5376], ["C", 0.5, 0.6667, 0.5376], ["C", 0.5, 0.1667, 0.5376], ["C", 0.6667, 0.5, 0.5376], ["C", 0.8333, 0.8333, 0.5376], ["C", 0.6667, 1.0, 0.5376], ["C", 0.8333, 0.3333, 0.5376], ["C", 0.0, 0.6667, 0.5376], ["C", 0.0, 0.1667, 0.5376], ["Si", 0.1667, 0.5, 0.4957], ["Si", 0.3333, 0.8333, 0.4957], ["Si", 0.1667, 1.0, 0.4957], ["Si", 0.3333, 0.3333, 0.4957], ["Si", 0.5, 0.6667, 0.4957], ["Si", 0.5, 0.1667, 0.4957], ["Si", 0.6667, 0.5, 0.4957], ["Si", 0.8333, 0.8333, 0.4957], ["Si", 0.6667, 1.0, 0.4957], ["Si", 0.8333, 0.3333, 0.4957], ["Si", 0.0, 0.6667, 0.4957], ["Si", 0.0, 0.1667, 0.4957], ["C", 0.1667, 0.6667, 0.4817], ["C", 0.3333, 0.0, 0.4817], ["C", 0.1667, 0.1667, 0.4817], ["C", 0.3333, 0.5, 0.4817], ["C", 0.5, 0.8333, 0.4817], ["C", 0.5, 0.3333, 0.4817], ["C", 0.6667, 0.6667, 0.4817], ["C", 0.8333, 0.0, 0.4817], ["C", 0.6667, 0.1667, 0.4817], ["C", 0.8333, 0.5, 0.4817], ["C", 0.0, 0.8333, 0.4817], ["C", 0.0, 0.3333, 0.4817], ["Si", 0.1667, 0.6667, 0.4399], ["Si", 0.3333, 0.0, 0.4399], ["Si", 0.1667, 0.1667, 0.4399], ["Si", 0.3333, 0.5, 0.4399], ["Si", 0.5, 0.8333, 0.4399], ["Si", 0.5, 0.3333, 0.4399], ["Si", 0.6667, 0.6667, 0.4399], ["Si", 0.8333, 0.0, 0.4399], ["Si", 0.6667, 0.1667, 0.4399], ["Si", 0.8333, 0.5, 0.4399], ["Si", 0.0, 0.8333, 0.4399], ["Si", 0.0, 0.3333, 0.4399], ["C", 1.0, 0.5, 0.426], ["C", 0.1667, 0.8333, 0.426], ["C", 0.0, 0.0, 0.426], ["C", 0.1667, 0.3333, 0.426], ["C", 0.3333, 0.6667, 0.426], ["C", 0.3333, 0.1667, 0.426], ["C", 0.5, 0.5, 0.426], ["C", 0.6667, 0.8333, 0.426], ["C", 0.5, 1.0, 0.426], ["C", 0.6667, 0.3333, 0.426], ["C", 0.8333, 0.6667, 0.426], ["C", 0.8333, 0.1667, 0.426], ["Si", 1.0, 0.5, 0.3841], ["Si", 0.1667, 0.8333, 0.3841], ["Si", 0.0, 0.0, 0.3841], ["Si", 0.1667, 0.3333, 0.3841], ["Si", 0.3333, 0.6667, 0.3841], ["Si", 0.3333, 0.1667, 0.3841], ["Si", 0.5, 0.5, 0.3841], ["Si", 0.6667, 0.8333, 0.3841], ["Si", 0.5, 1.0, 0.3841], ["Si", 0.6667, 0.3333, 0.3841], ["Si", 0.8333, 0.6667, 0.3841], ["Si", 0.8333, 0.1667, 0.3841], ["C", 0.1667, 0.6667, 0.3701], ["C", 0.3333, 0.0, 0.3701], ["C", 0.1667, 0.1667, 0.3701], ["C", 0.3333, 0.5, 0.3701], ["C", 0.5, 0.8333, 0.3701], ["C", 0.5, 0.3333, 0.3701], ["C", 0.6667, 0.6667, 0.3701], ["C", 0.8333, 0.0, 0.3701], ["C", 0.6667, 0.1667, 0.3701], ["C", 0.8333, 0.5, 0.3701], ["C", 0.0, 0.8333, 0.3701], ["C", 0.0, 0.3333, 0.3701], ["H", 0.1667, 0.6667, 0.3464], ["H", 0.3333, 0.0, 0.3464], ["H", 0.1667, 0.1667, 0.3464], ["H", 0.3333, 0.5, 0.3464], ["H", 0.5, 0.8333, 0.3464], ["H", 0.5, 0.3333, 0.3464], ["H", 0.6667, 0.6667, 0.3464], ["H", 0.8333, 0.0, 0.3464], ["H", 0.6667, 0.1667, 0.3464], ["H", 0.8333, 0.5, 0.3464], ["H", 0.0, 0.8333, 0.3464], ["H", 0.0, 0.3333, 0.3464], ["Si", 0.9954, 0.505, 0.0], ["Si", 0.1698, 0.8341, 0.9988], ["Si", 0.9964, 0.9972, 0.9988], ["Si", 0.1669, 0.3323, 0.9998], ["Si", 0.3303, 0.664, 0.9991], ["Si", 0.3362, 0.1663, 0.9993], ["Si", 0.4949, 0.4947, 0.0003], ["Si", 0.6654, 0.8332, 0.0003], ["Si", 0.5018, 0.0002, 0.9991], ["Si", 0.6645, 0.3325, 0.9995], ["Si", 0.8258, 0.6644, 0.9988], ["Si", 0.8369, 0.1734, 0.0004], ["C", 0.1663, 0.6676, 0.0136], ["C", 0.3351, 0.0002, 0.0131], ["C", 0.1661, 0.1641, 0.0126], ["C", 0.331, 0.4991, 0.0137], ["C", 0.4977, 0.8323, 0.013], ["C", 0.4988, 0.3314, 0.0142], ["C", 0.6626, 0.6655, 0.0138], ["C", 0.8331, 0.0017, 0.0133], ["C", 0.6665, 0.1665, 0.0135], ["C", 0.8284, 0.5, 0.0137], ["C", 0.9989, 0.8313, 0.0121], ["C", 0.0027, 0.3389, 0.0136], ["Si", 0.1667, 0.6667, 0.0555], ["Si", 0.3338, 1.0, 0.0554], ["Si", 0.1666, 0.166, 0.0552], ["Si", 0.3326, 0.5, 0.0556], ["Si", 0.4992, 0.833, 0.0554], ["Si", 0.4998, 0.3327, 0.0557], ["Si", 0.6659, 0.6662, 0.0556], ["Si", 0.8334, 0.0002, 0.0555], ["Si", 0.6662, 0.1664, 0.0555], ["Si", 0.8321, 0.4999, 0.0555], ["Si", 0.9998, 0.8326, 0.0549], ["Si", 0.0008, 0.3348, 0.0556], ["C", 0.1667, 0.5, 0.0696], ["C", 0.3333, 0.8333, 0.0696], ["C", 0.1667, 1.0, 0.0696], ["C", 0.3333, 0.3333, 0.0696], ["C", 0.5, 0.6667, 0.0696], ["C", 0.5, 0.1667, 0.0696], ["C", 0.6667, 0.5, 0.0696], ["C", 0.8333, 0.8333, 0.0696], ["C", 0.6667, 1.0, 0.0696], ["C", 0.8333, 0.3333, 0.0696], ["C", 0.0, 0.6667, 0.0696], ["C", 0.0, 0.1667, 0.0696], ["Si", 0.1667, 0.5, 0.1116], ["Si", 0.3333, 0.8333, 0.1116], ["Si", 0.1667, 1.0, 0.1116], ["Si", 0.3333, 0.3333, 0.1116], ["Si", 0.5, 0.6667, 0.1116], ["Si", 0.5, 0.1667, 0.1116], ["Si", 0.6667, 0.5, 0.1116], ["Si", 0.8333, 0.8333, 0.1116], ["Si", 0.6667, 1.0, 0.1116], ["Si", 0.8333, 0.3333, 0.1116], ["Si", 0.0, 0.6667, 0.1116], ["Si", 0.0, 0.1667, 0.1116], ["C", 0.1667, 0.6667, 0.1256], ["C", 0.3333, 0.0, 0.1256], ["C", 0.1667, 0.1667, 0.1256], ["C", 0.3333, 0.5, 0.1256], ["C", 0.5, 0.8333, 0.1256], ["C", 0.5, 0.3333, 0.1256], ["C", 0.6667, 0.6667, 0.1256], ["C", 0.8333, 0.0, 0.1256], ["C", 0.6667, 0.1667, 0.1256], ["C", 0.8333, 0.5, 0.1256], ["C", 0.0, 0.8333, 0.1256], ["C", 0.0, 0.3333, 0.1256], ["Si", 0.1667, 0.6667, 0.1674], ["Si", 0.3333, 0.0, 0.1674], ["Si", 0.1667, 0.1667, 0.1674], ["Si", 0.3333, 0.5, 0.1674], ["Si", 0.5, 0.8333, 0.1674], ["Si", 0.5, 0.3333, 0.1674], ["Si", 0.6667, 0.6667, 0.1674], ["Si", 0.8333, 0.0, 0.1674], ["Si", 0.6667, 0.1667, 0.1674], ["Si", 0.8333, 0.5, 0.1674], ["Si", 0.0, 0.8333, 0.1674], ["Si", 0.0, 0.3333, 0.1674], ["C", 1.0, 0.5, 0.1812], ["C", 0.1667, 0.8333, 0.1812], ["C", 0.0, 0.0, 0.1812], ["C", 0.1667, 0.3333, 0.1812], ["C", 0.3333, 0.6667, 0.1812], ["C", 0.3333, 0.1667, 0.1812], ["C", 0.5, 0.5, 0.1812], ["C", 0.6667, 0.8333, 0.1812], ["C", 0.5, 1.0, 0.1812], ["C", 0.6667, 0.3333, 0.1812], ["C", 0.8333, 0.6667, 0.1812], ["C", 0.8333, 0.1667, 0.1812], ["Si", 1.0, 0.5, 0.2232], ["Si", 0.1667, 0.8333, 0.2232], ["Si", 0.0, 0.0, 0.2232], ["Si", 0.1667, 0.3333, 0.2232], ["Si", 0.3333, 0.6667, 0.2232], ["Si", 0.3333, 0.1667, 0.2232], ["Si", 0.5, 0.5, 0.2232], ["Si", 0.6667, 0.8333, 0.2232], ["Si", 0.5, 1.0, 0.2232], ["Si", 0.6667, 0.3333, 0.2232], ["Si", 0.8333, 0.6667, 0.2232], ["Si", 0.8333, 0.1667, 0.2232], ["C", 0.1667, 0.6667, 0.2371], ["C", 0.3333, 0.0, 0.2371], ["C", 0.1667, 0.1667, 0.2371], ["C", 0.3333, 0.5, 0.2371], ["C", 0.5, 0.8333, 0.2371], ["C", 0.5, 0.3333, 0.2371], ["C", 0.6667, 0.6667, 0.2371], ["C", 0.8333, 0.0, 0.2371], ["C", 0.6667, 0.1667, 0.2371], ["C", 0.8333, 0.5, 0.2371], ["C", 0.0, 0.8333, 0.2371], ["C", 0.0, 0.3333, 0.2371], ["H", 0.1667, 0.6667, 0.2609], ["H", 0.3333, 0.0, 0.2609], ["H", 0.1667, 0.1667, 0.2609], ["H", 0.3333, 0.5, 0.2609], ["H", 0.5, 0.8333, 0.2609], ["H", 0.5, 0.3333, 0.2609], ["H", 0.6667, 0.6667, 0.2609], ["H", 0.8333, 0.0, 0.2609], ["H", 0.6667, 0.1667, 0.2609], ["H", 0.8333, 0.5, 0.2609], ["H", 0.0, 0.8333, 0.2609], ["H", 0.0, 0.3333, 0.2609], ["O", 0.4453, 0.3302, 0.8372], ["O", 0.0336, 0.8428, 0.7231], ["Hf", 0.5625, 0.9946, 0.7275], ["O", 0.4819, 0.2932, 0.9002], ["Nd", 0.5973, 0.6404, 0.9323], ["O", 0.9947, 0.0334, 0.7639], ["O", 0.8097, 0.6645, 0.9625], ["O", 0.5705, 0.4362, 0.7838], ["O", 0.4589, 0.054, 0.8309], ["O", 0.3766, 0.9816, 0.7031], ["O", 0.1323, 0.295, 0.7902], ["O", 0.1291, 0.0367, 0.8364], ["O", 0.6717, 0.6312, 0.8361], ["O", 0.5406, 0.0938, 0.7693], ["Hf", 0.8131, 0.9846, 0.6687], ["O", 0.2702, 0.4592, 0.699], ["O", 0.8417, 0.2357, 0.8148], ["O", 0.3023, 0.1835, 0.7792], ["Hf", 0.7065, 0.5874, 0.6758], ["O", 0.9681, 0.3469, 0.6984], ["Hf", 0.3647, 0.8395, 0.6725], ["O", 0.3236, 0.1839, 0.6461], ["O", 0.1664, 0.6688, 0.9109], ["Nd", 0.9769, 0.6139, 0.7336], ["O", 0.9904, 0.9991, 0.6444], ["O", 0.1852, 0.8371, 0.9622], ["Hf", 0.7665, 0.2803, 0.6811], ["O", 0.7838, 0.6832, 0.752], ["O", 0.3646, 0.4803, 0.7562], ["O", 0.9775, 0.2275, 0.9031], ["Nd", 0.753, 0.0265, 0.9317], ["Hf", 0.7619, 0.625, 0.7937], ["O", 0.314, 0.5366, 0.8219], ["O", 0.1674, 0.3248, 0.9631], ["O", 0.8364, 0.1657, 0.6443], ["O", 0.5286, 0.4389, 0.6988], ["Hf", 0.3481, 0.8207, 0.9314], ["O", 0.0603, 0.944, 0.8992], ["O", 0.9912, 0.9933, 0.9618], ["O", 0.7612, 0.9589, 0.8568], ["Hf", 0.328, 0.6258, 0.7327], ["Nd", 0.9003, 0.8529, 0.8599], ["O", 0.5166, 0.5054, 0.6445], ["Nd", 0.1481, 0.985, 0.6827], ["Nd", 0.8076, 0.2022, 0.8682], ["O", 0.1859, 0.6593, 0.6994], ["Hf", 0.8624, 0.881, 0.7328], ["O", 0.1889, 0.8433, 0.6464], ["O", 0.51, 0.8149, 0.9082], ["O", 0.3243, 0.6623, 0.9621], ["O", 0.8967, 0.8414, 0.8062], ["Nd", 0.0724, 0.4591, 0.8024], ["O", 0.4825, 0.5491, 0.8857], ["Hf", 0.124, 0.9988, 0.7938], ["O", 0.3557, 0.9987, 0.9111], ["O", 0.9879, 0.4853, 0.6428], ["O", 0.6667, 0.8336, 0.6423], ["Nd", 0.1626, 0.1412, 0.9319], ["O", 0.5455, 0.859, 0.8103], ["O", 0.4968, 0.9853, 0.6436], ["O", 0.5056, 0.0001, 0.9613], ["O", 0.7764, 0.6425, 0.8946], ["O", 0.1825, 0.3524, 0.645], ["O", 0.3964, 0.8097, 0.7557], ["O", 0.6657, 0.1585, 0.9084], ["O", 0.7039, 0.0615, 0.6922], ["Hf", 0.3529, 0.3556, 0.6729], ["O", 0.7175, 0.9532, 0.7484], ["O", 0.4746, 0.7904, 0.7033], ["O", 0.6737, 0.33, 0.646], ["O", 0.967, 0.0527, 0.7028], ["O", 0.6404, 0.2244, 0.7179], ["Nd", 0.5068, 0.7289, 0.8557], ["O", 0.7223, 0.3684, 0.856], ["Nd", 0.6314, 0.2786, 0.8101], ["Nd", 0.0856, 0.438, 0.9337], ["O", 0.2689, 0.2083, 0.7076], ["O", 0.8516, 0.1939, 0.9645], ["O", 0.3448, 0.1622, 0.9623], ["O", 0.8755, 0.5271, 0.7907], ["Nd", 0.7883, 0.0056, 0.7985], ["O", 0.7621, 0.7828, 0.6931], ["O", 0.6536, 0.3212, 0.9633], ["O", 0.9863, 0.521, 0.9639], ["O", 0.3116, 0.6566, 0.6446], ["Nd", 0.9908, 0.7318, 0.9295], ["O", 0.1239, 0.5169, 0.7533], ["O", 0.4811, 0.4789, 0.9646], ["O", 0.6653, 0.8358, 0.9638], ["Hf", 0.1282, 0.4877, 0.6715], ["Nd", 0.4759, 0.2804, 0.738], ["Hf", 0.6044, 0.4678, 0.8696], ["O", 0.8164, 0.503, 0.6959], ["Hf", 0.4113, 0.9207, 0.7936], ["O", 0.1972, 0.8598, 0.7928], ["Nd", 0.3332, 0.1006, 0.8653], ["Hf", 0.3516, 0.3918, 0.7989], ["O", 0.8359, 0.6662, 0.642], ["Nd", 0.1086, 0.2622, 0.7358], ["Hf", 0.5211, 0.1839, 0.9332]]}, "definitions": "The barrier for holes is the channel's valence edge less the insulator's, and that for electrons is the insulator's conduction edge less the channel's. By our own rule, the glass's valence edge passes over one filled level for every 20 anions, which in oxides usually puts it 0.2 to 0.7 eV under the highest, and with nitrogen can put it further. Its conduction edge passes over up to as many empty levels that are spread over fewer than ten atoms.", "run_times": ["r²SCAN and HSE06 on the channel's crystal in our DFT code (8 atoms): 8 s on 16 vCPUs (Intel Xeon).", "melt, quench and vibrations of the glass with PET-MAD, 6 runs (99 atoms): 936 to 2,551 s each on 4 vCPUs (AMD EPYC, Intel Xeon).", "r²SCAN relaxation of the glass in our DFT code, 6 runs (99 atoms): 188 to 785 s each on 16 vCPUs (AMD EPYC, Intel Xeon).", "levels of the glass in our DFT code, once with HSE06 and twice with dielectric-dependent PBE0, 6 runs (99 atoms): 411 to 823 s each on 16 vCPUs (AMD EPYC, Intel Xeon).", "melt and quench of the insulator on the channel with PET-MAD, 10 runs (268 atoms): 1,290 to 2,405 s each on 16 vCPUs (AMD EPYC).", "r²SCAN relaxation of the stack in our DFT code, 10 runs (364 atoms): 266 to 1,023 s each on 16 vCPUs (AMD EPYC, Intel Xeon)."]}